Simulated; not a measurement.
{"formula": "Li2CoCl4", "space_group": "P2/m", "property": "effective masses", "method": {"name": "r²SCAN+U without spin–orbit coupling or phonons, as the bare bands' conductivity masses, averaged over each edge's carriers at 300 K", "program": "The DFT code and BoltzTraP2 26.3.1"}, "notes": ["A carrier's mass is the harmonic mean over directions.", "The distance to the next band is the least at one k-point, among the states within 0.1 eV of the edge.", "The moments are held in their order, which a real crystal may have lost at 300 K. Another order, even of nearly the same energy, can halve or double a heavy mass.", "Values are capped at 50 mₑ. A heavier mass is only rough, and the interpolation's noise can make it far too light.", "These masses can depend strongly on the U, and with the same U two codes differed by a quarter in one of our tests. Real carriers in such a crystal may hop as small polarons, which are left out.", "The remaining notes are on the crystal's structure and ground state.", "In our tests on five chlorides and bromides, the gap in r²SCAN with a U was up to 1.5 eV too narrow.", "r²SCAN+U can choose the wrong magnetic order, or give one to a crystal that really has none.", "With a U, an order of the d orbitals can distort a crystal far more than it really does."], "caution": "Some of these results are doubtful; see the notes after them.", "structure": {"cell": {"a": 6.261, "b": 3.597, "c": 6.296, "beta": 109.55}, "sites": [["Li", "1a", 0, 0, 0], ["Li", "1g", 0.5, 0, 0.5], ["Co", "1e", 0.5, 0.5, 0], ["Cl", "2m", 0.2692, 0, 0.7669], ["Cl", "2n", 0.2608, 0.5, 0.2391]], "relaxed_in": "r²SCAN+U (U = 2.3 eV on Co)", "starting_structure": "a calculated one from the Materials Project"}, "values": {"electron_mass_mₑ": 38, "electron_masses_by_direction_mₑ": {"along b": 13, "at 21° from a": "over 50", "at 21° from the normal to the ab plane": "over 50"}, "electron_density_of_states_mass_mₑ": 17, "effective_density_of_conduction_states_at_300_K_per_cm3": 1.8e+21, "distance_to_the_next_conduction_band_of_its_spin_eV": 0.64, "hole_mass_mₑ": 1.9, "hole_masses_by_direction_mₑ": {"along b": 0.69, "at 35° from the normal to the ab plane": 12, "at 35° from a": "over 50"}, "hole_density_of_states_mass_mₑ": 5.8, "effective_density_of_valence_states_at_300_K_per_cm3": 3.5e+20, "distance_to_the_next_valence_band_of_its_spin_eV": 0.05}, "ground_state": {"method": "r²SCAN+U", "program": "dft", "energy_above_hull_meV_per_atom": 0, "magnetic_order": "antiferromagnetic"}, "notes_on_the_results": {"notes": ["Electrons: 12.8 mₑ along b, 2900 at 21° from a and 5000 at 21° from the normal to the ab plane, with a harmonic mean of 38.2. Their density-of-states mass, with all bands and valleys, is 17.5 mₑ. At the edge's own wavevector, the next band of its spin lies 0.68 eV higher. Among the states within 0.1 eV of the edge, that vertical distance falls to about 0.64 eV.", "Holes: 0.69 mₑ along b, 11.9 at 35° from the normal to the ab plane and 70 at 35° from a, with a harmonic mean of 1.93. Their density-of-states mass, with all bands and valleys, is 5.76 mₑ. At the edge's own wavevector, the next band of its spin lies 0.17 eV lower. Among the states within 0.1 eV of the edge, that vertical distance falls to about 0.05 eV.", "The magnetic cell is twice as large as the crystal's primitive cell. That folds the bands, so the next band can be the same one, brought from another wavevector.", "The remaining notes are on the crystal's structure and ground state.", "The crystal's structure is within 0.1 Å of space group Cmmm.", "The crystal's relaxation began in space group Cmmm with 7 atoms in the primitive cell, and didn't keep that symmetry."], "on_the_method": {"known_error": "We have no test on magnets or on bands as narrow as its electrons', whose masses depend strongly on the functional and the U, and whose real carriers often hop as small polarons."}}, "run_times": {"this_property": ["r²SCAN+U single point with band energies, 5 runs (14 atoms, 144 k-points, spin-polarised): from 11 s (bands at 59 k-points) to 31 s (bands at 320 k-points) on 16 vCPUs (AMD EPYC), summing to 1.9 min.", "BoltzTraP2, band interpolation and Boltzmann transport (14 atoms, 10 bands, 573 irreducible k-points): 8 s on 4 vCPUs (AMD EPYC).", "Together these used 31 vCPU-minutes."]}}